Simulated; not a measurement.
{"formula": "Ce2PuHf3N6", "space_group": "C2/m", "property": "plasma frequency and Fermi velocity", "method": {"name": "r²SCAN", "program": "The DFT code and BoltzTraP2 26.3.1", "known_error": "In our tests on 28 metals, its plasma frequencies missed the measured ones by 13% in the median and were mostly too high, most of all in the magnets Fe and FeSn, at 1.7 and 2.6 times the measured."}, "notes": ["BoltzTraP2 interpolated the bands from 3712 irreducible k-points. The sums over the Fermi surface are at 300 K, without spin–orbit coupling. The plasma frequency is Drude's, unscreened. All electrons are taken to have one mean free path λ, which isn't calculated. Correlations that make electrons heavier are left out.", "In reality an actinide's 5f bands are much changed by spin–orbit coupling and by correlation, which are left out, so these figures are only a rough guide wherever those bands reach the Fermi level.", "These are the figures of the magnetic order that is given, and can change much with that order.", "Where Ce's 4f states lie at the Fermi level, their correlation can make the real velocity and plasma frequency far lower.", "The remaining notes are on the crystal's structure and ground state.", "r²SCAN leaves the 4f electron of trivalent Ce at the Fermi level, which can make an insulator a metal. A partly filled 4f shell has several states in r²SCAN, and a calculation can end in one that is up to 0.1 eV per atom above the lowest.", "A partly filled 5f shell has several states in r²SCAN, and a calculation can end in one that is up to 0.1 eV per atom above the lowest, with another gap and another ranking of the magnetic orders. In our tests, r²SCAN's volumes for metals with moments on plutonium ran from 6% too small to 10% too large.", "The ground state's moments on plutonium are the spins alone, without the orbital moments that spin–orbit coupling brings. The real moments on plutonium, and their order, may be quite different, and in many such metals they vanish.", "DFT can miss strong correlation in the 5f bands of plutonium, so the real states at the Fermi level may be quite different.", "r²SCAN can give a metal moments that are too large, or that the real one lacks, and can choose the wrong order."], "caution": "The crystal's structure or ground state is in some doubt; see the notes after the results.", "structure": {"cell": {"a": 14.924, "b": 3.289, "c": 6.887, "beta": 107.01}, "sites": [["Ce", "4i", 0.3329, 0, 0.6664], ["Pu", "2a", 0, 0, 0], ["Hf", "2c", 0, 0, 0.5], ["Hf", "4i", 0.334, 0, 0.1657], ["N", "4i", 0.157, 0, 0.6066], ["N", "4i", 0.1754, 0, 0.0607], ["N", "4i", 0.4909, 0, 0.2716]], "relaxed_in": "r²SCAN", "starting_structure": "a calculated one from the Alexandria database"}, "values": {"plasma_frequency_eV": 1.67, "rms_fermi_velocity_1e5_m_per_s": 1.56, "resistivity_times_mean_free_path_1e-16_ohm_m2": 30.9, "lowest_plasma_frequency_eV": 1.3, "highest_plasma_frequency_eV": 1.91, "resistivity_times_mean_free_path_along_best_axis_1e-16_ohm_m2": 23.5, "resistivity_times_mean_free_path_along_worst_axis_1e-16_ohm_m2": 46.1}, "ground_state": {"method": "r²SCAN", "program": "dft", "energy_above_hull_meV_per_atom": 11, "magnetic_order": "antiferromagnetic", "kind_of_order_is_decided_in_this_method": false}, "notes_on_the_results": {"notes": ["The plasma frequency is 1.91 eV along b, 1.73 at 18° from c and 1.30 at 18° from the normal to the bc plane, with a root mean square of 1.67. On their own k-mesh, these sums have 0.59 states per eV and atom at the Fermi level.", "The resistivity times λ is 23.5 × 10⁻¹⁶ Ω m² along b, 30.4 at 26° from [10−1] and 46.1 at 16° from [101], with a harmonic mean of 30.9.", "The remaining notes are on the crystal's structure and ground state.", "The magnetic order is undecided, since the lowest states are too close to rank with confidence."]}, "run_times": {"this_property": ["r²SCAN single point with band energies, 19 runs (24 atoms, 324 k-points, spin-polarised): from 3.1 min to 22 min (both of those: bands at 464 k-points) on 16 vCPUs, summing to 2.8 h.", "BoltzTraP2, band interpolation and Boltzmann transport, 4 runs (24 atoms, 20 bands): from 4 s (88 irreducible k-points) to 13 s (1,334 irreducible k-points) on 4 vCPUs (AMD EPYC), summing to 25 s.", "BoltzTraP2, band interpolation and Boltzmann transport (24 atoms, 20 bands, 3,712 irreducible k-points): 39 s on 32 vCPUs (Intel Xeon).", "Together these used 44 vCPU-hours."]}}